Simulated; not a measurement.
{"formula": "Y", "space_group": "R-3m", "property": "electric field gradients and quadrupole couplings", "method": {"name": "r²SCAN", "program": "dft", "known_error": "In our tests on 74 crystals, none a known magnet or with a U, 83 quadrupole couplings lay typically 10% from the measured ones, but small ones can be far off, and in four salts with nearly degenerate d orbitals Fe's Mössbauer splittings were mostly 1.6 to 3 times too large."}, "notes": ["The gradients are for atoms at rest. Vzz is the tensor's principal value of largest size. A site's number counts its element's sites in the structure's order.", "The gradients are those of the magnetic state, whose order, uneven filling of the orbitals or slight distortion can give a site a gradient or an asymmetry that the structure's symmetry forbids. Where it makes a site's atoms differ, the largest is given.", "The remaining notes are on the crystal's structure and ground state.", "r²SCAN can give a metal moments that are too large, or that the real one lacks, and can choose the wrong order."], "values": {"sites": {"Y1": {"Vzz_1e21_V_per_m2": 2.05, "asymmetry": 0.0, "Vzz_axis": "along c"}, "Y2": {"Vzz_1e21_V_per_m2": 0.86, "asymmetry": 0.0, "Vzz_axis": "along c"}}}, "structure": {"cell": {"a": 3.636, "c": 26.3}, "sites": [["Y", "3a", 0, 0, 0], ["Y", "6c", 0, 0, 0.2225]], "relaxed_in": "r²SCAN", "starting_structure": "a calculated one from the Alexandria database"}, "ground_state": {"method": "r²SCAN", "program": "dft", "energy_above_hull_meV_per_atom": 4, "magnetic_order": "antiferromagnetic"}, "notes_on_the_results": {"notes": ["The remaining notes are on the crystal's structure and ground state.", "r²SCAN puts another form of this element lower, and its energy above the hull is measured from that."]}, "run_times": {"this_property": ["r²SCAN single point with electric field gradients, 2 runs (3 atoms, spin-polarised): 63 s (5,488 k-points) and 2.2 min (12,250 k-points) on 16 vCPUs (AMD EPYC)."]}}